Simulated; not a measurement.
{"formula": "Ba2Au6AlBi", "space_group": "R-3m", "property": "plasma frequency and Fermi velocity", "method": {"name": "r²SCAN", "program": "The DFT code and BoltzTraP2 26.3.1", "known_error": "In our tests on 28 metals, its plasma frequencies missed the measured ones by 13% in the median and were mostly too high, most of all in the magnets Fe and FeSn, at 1.7 and 2.6 times the measured."}, "notes": ["BoltzTraP2 interpolated the bands from 319 irreducible k-points. The sums over the Fermi surface are at 300 K, without spin–orbit coupling. The plasma frequency is Drude's, unscreened. All electrons are taken to have one mean free path λ, which isn't calculated. Correlations that make electrons heavier are left out."], "values": {"plasma_frequency_eV": 3.13, "rms_fermi_velocity_1e5_m_per_s": 5.25, "resistivity_times_mean_free_path_1e-16_ohm_m2": 28.6, "lowest_plasma_frequency_eV": 2.91, "highest_plasma_frequency_eV": 3.24, "resistivity_times_mean_free_path_along_best_axis_1e-16_ohm_m2": 25.9, "resistivity_times_mean_free_path_along_worst_axis_1e-16_ohm_m2": 36.5}, "structure": {"cell": {"a": 6.806, "c": 38.674}, "sites": [["Ba", "6c", 0, 0, 0.1122], ["Ba", "6c", 0, 0, 0.2787], ["Au", "18h", 0.1352, 0.8648, 0.1922], ["Au", "18h", 0.1401, 0.8599, 0.6415], ["Al", "3a", 0, 0, 0], ["Al", "3b", 0, 0, 0.5], ["Bi", "6c", 0, 0, 0.4221]], "relaxed_in": "r²SCAN", "starting_structure": "a calculated one from the Alexandria database"}, "ground_state": {"method": "r²SCAN", "program": "dft", "energy_above_hull_meV_per_atom": 71, "magnetic_order": "none"}, "notes_on_the_results": {"notes": ["The plasma frequency is 3.24 eV in the ab plane and 2.91 along c, with a root mean square of 3.13. On their own k-mesh, these sums have 0.35 states per eV and atom at the Fermi level.", "The resistivity times λ is 25.9 × 10⁻¹⁶ Ω m² in the ab plane and 36.5 along c, with a harmonic mean of 28.6."]}, "run_times": {"this_property": ["r²SCAN single point with band energies, 7 runs (20 atoms, 100 k-points): from 23 s (bands at 50 k-points) to 2.7 min (bands at 320 k-points) on 16 vCPUs (Intel Xeon), summing to 11 min.", "BoltzTraP2, band interpolation and Boltzmann transport, 4 runs (20 atoms, 8 bands): from 4 s (28 irreducible k-points) to 6 s (319 irreducible k-points) on 4 vCPUs (AMD EPYC), summing to 19 s.", "Together these used 3.0 vCPU-hours."]}}